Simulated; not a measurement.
{"property": "capture of carriers at a defect's level", "host": "α-Al₂O₃", "formula": "Al2O3", "space_group": "R-3c", "defect": "Si on a site of Al next to an interstitial H", "symbol": "Si_Al–H_i", "level": "(+1/0)", "method": "Every value is calculated by DFT, and not measured, in our plane-wave PAW DFT code. Each is under its method's name: the screened hybrid HSE06; DD-r²SCAN, which is r²SCAN with a share of 1/ε∞ = 0.322 of unscreened exact exchange; the middle-range hybrid HISS; or plain r²SCAN, whose gap is too narrow. The cell has 190 sites, on r²SCAN's lattice, with one mean-value k-point and smooth cutoffs centred on 510 eV (HSE06 and HISS) and 540 eV (DD-r²SCAN and r²SCAN). Each charge's start came from a search of many sites, shapes and spins in r²SCAN and HSE06, on an earlier build. HSE06 relaxed those starts. To find two states that a downhill path joins, one charge's structure is then given the other charge and relaxed. Each method relaxed both states at those spins, and followed each along the line through the minima, with closed shells kept unpolarised. Lower electronic states were searched for at both minima's structures, and not at the other points. The points take a looser SCF tolerance than the default, which moved a test's energy by under 0.2 meV. Where the carrier leaves its orbital on the defect, the difference of the two curves is extended as a straight line. Levels have Kumagai and Oba's correction (Phys. Rev. B 89, 195205), and count from that method's own band edges. The ions beyond the cell are added, as a second vibration that a point charge displaces, to the relaxation energies, Huang–Rhys factors, light, barriers and cross-sections. Cross-sections follow Alkauskas, Yan and Van de Walle (Phys. Rev. B 90, 075202), on each method's anharmonic curves. All take HSE06's electron–phonon coupling with the bands within 26 meV of the edge, uncorrected for the cell's charge, and a point charge's Sommerfeld factor at HSE06's harmonic mean mass. That analysis is by our own code. There is no spin–orbit coupling, dispersion term, vibrational entropy or narrowing of the gap by vibrations.", "lab_check": {"result": "This kind missed most of the marks that were set before it was compared with measurements. Only its levels passed. The figures are HSE06's, mostly for Si, Ge and GaN, and no gate oxide or silicon nitride was checked.", "levels": "Passed in HSE06 and DD-r²SCAN, and missed in the other two. 55 of 57 were found, and missed by 0.13 eV on average (10% of the gap), and by up to 0.67. DD-r²SCAN's missed by 0.13, HISS's by 0.18 and r²SCAN's by 0.28. Differences within a host missed by 0.14 eV, which is 90% of their mean size, though those over 0.2 eV had the right sign in 93% of pairs. The only three in oxides (Ga₂O₃ and ZnO) were all about 0.4 eV too shallow (34 to 71% of their depth). HSE06's gaps of GaN and AlN are 8% too narrow, and the other hybrids' 5 to 16% too wide. Oxides' gaps may be further off.", "relaxation_energies": "Missed. 20 were too large by 0.17 eV on average (53% of the measured mean), as an offset and not a factor, and the other hybrids' were larger still. In GaN about 0.07 eV of that comes from how the measured ones are defined. Changes within a host were good to 28%, and those over 0.1 eV had the right sign in 96% of pairs. Ten phonon energies were 37% too low, largely as they leave out the ions beyond the cell.", "light": "Missed. All 16 energies were too low, by 0.45 eV on average (17%; DD-r²SCAN's missed by 12% and HISS's by 11%) and by up to 1.3 in ZnO, though changes over 0.2 eV within a host all had the right sign. Ten widths in GaN were within 11% on average, but their order was unreliable.", "cross_sections": "Missed badly. 30 of 44 got a value. The 16 that release under three times their relaxation energy were off by a median factor of 10, and by up to 10⁵. The other 14 were off by a median factor of about 6,000, and by up to 10¹⁰ or more, nearly all too low, as were all 7 at attractive centres.", "barriers": "Missed. The cross-sections' own had a value for only 11, which missed by 0.02 eV on average, or as much as their size. Of the 16 classical barriers on the curves, 8 were under 0.1 eV, and the rest were 0.12 to 2.3 eV. So a high barrier or a small cross-section here doesn't show that the real capture is slow."}, "known_error": "A random sample, of 69 levels of 25 defects, was repeated in HSE06 in a cell about twice as large, at one k-point. In gaps over 2 eV the levels moved by 0.3% of the gap on average, the relaxation energies by 1.5% of their mean and the barriers by 5% of theirs. In narrower gaps those were 1.3%, 7% and 27%, the last mostly in a few cases. Cross-sections typically moved under twofold, but at worst by over 10⁵ (in Ge). By the later, fuller set of those repeats, about one in nine distances between the minima, and one in seven Huang–Rhys factors, moved by 10% or more. Searching 26 crossings in all coordinates changed their barriers by about 20% of their mean, and lowered 5 by over 0.1 eV. In a small cell, VASP's HSE06 repeated 172 sums of the two relaxation energies to 0.3% of their mean in the wider gaps, and to 0.5% in the narrower. In one more it ended in another electronic state, and was 55% higher. A barrier that rests on an extended curve is rough. Searching 61 defects again, with three times the random moves, found a lower state at 7 of their 183 stable charges (4%).", "definitions": "Q is the mass-weighted distance along the straight line from the higher charge's minimum (x = 0) to the lower's (x = 1). A charge's relaxation energy is its energy at the other's structure above its own minimum. Its phonon energy is from the cell's curvature along Q about that minimum, and its Huang–Rhys factor counts the phonons in its relaxation. A barrier on the curves is the least classical energy at which the two states meet, with the carrier at its band's edge. Tunnelling or a crossing off the line can make a real activation energy far lower, and a repulsive centre's field adds to it. Marcus's is (released − λ)²/4λ, for the mean relaxation energy λ, where the two are within twofold. A capture is inverted if it releases more than the final charge's relaxation energy. Light's energies are vertical ones, between the level and that band's edge. They're given where they lie in the gap and both charges keep the carrier on the defect, and don't show that it glows. A width is at half height, for a Gaussian. It takes one vibration along the line for all those in the cell, and so is narrower than they would give wherever soft and stiff ones both take part. A cross-section is for direct capture by many phonons alone, into one final structure, and is the coefficient over √(3kT/m), with the density-of-states mass. It leaves out capture through excited or hydrogen-like states, other vibrations, Auger capture and light, so a real one can be far larger. The carrier is taken to be in its band, though many oxides trap holes by themselves. A host's atom between the sites, with an empty site beside it, has sometimes just swung aside by about 1 Å, with its bonds whole. A small v is a vacancy.", "notes_with_values_in_HSE06_unless_they_name_another_method": ["Some of these results are doubtful; see the notes after them."], "band_gap_eV": {"HSE06": 8.11, "DD-r²SCAN": 10.15, "HISS": 9.45, "r²SCAN": 7.15}, "level_above_valence_band_eV": {"HSE06": 4.08, "DD-r²SCAN": 5.17, "HISS": 4.67, "r²SCAN": 3.33}, "distance_between_the_minima_u½Å": {"HSE06": 1.8, "DD-r²SCAN": 1.78, "HISS": 1.79, "r²SCAN": 1.81}, "longest_move_of_an_atom_Å": {"HSE06": 0.48, "DD-r²SCAN": 0.46, "HISS": 0.46, "r²SCAN": 0.49}, "part_of_each_relaxation_energy_from_ions_beyond_the_cell_eV": 0.39, "states": [{"charge": 1, "net_spin_μB": 1, "structure_in_HSE06": "One Si lies 0.35 Å from a 6-fold site of Al, with 1 H at 1.61 Å and 5 O at 1.69 to 1.92 Å. One H lies between the sites, with 1 O at 1.11 Å. Those two atoms are 1.61 Å apart.", "relaxation_energy_eV": {"HSE06": 2.22, "DD-r²SCAN": 2.4, "HISS": 2.43, "r²SCAN": 2.06}, "phonon_energy_meV": {"HSE06": 90, "DD-r²SCAN": 94, "HISS": 96, "r²SCAN": 83}, "Huang_Rhys_factor": {"HSE06": 24.0, "DD-r²SCAN": 25.0, "HISS": 25.0, "r²SCAN": 24.0}}, {"charge": 0, "net_spin_μB": 0, "structure_in_HSE06": "One Si lies on a 6-fold site of Al, with 1 H at 1.39 Å and 5 O at 1.74 to 1.95 Å. One H lies between the sites, with 1 Si at 1.39 Å and 1 O at 1.75 Å. Those two atoms are 1.39 Å apart.", "relaxation_energy_eV": {"HSE06": 2.8, "DD-r²SCAN": 3.07, "HISS": 3.11, "r²SCAN": 2.71}, "phonon_energy_meV": {"HSE06": 79, "DD-r²SCAN": 85, "HISS": 85, "r²SCAN": 78}, "Huang_Rhys_factor": {"HSE06": 34.0, "DD-r²SCAN": 35.0, "HISS": 36.0, "r²SCAN": 33.0}}], "electron_capture": {"reaction": "Si_Al–H_i(+1) + e⁻ → Si_Al–H_i(0)", "centre": "attractive", "energy_released_eV": {"HSE06": 4.04, "DD-r²SCAN": 4.98, "HISS": 4.78, "r²SCAN": 3.82}, "Marcus's_barrier_eV": {"HSE06": 0.23, "DD-r²SCAN": 0.46, "HISS": 0.36, "r²SCAN": 0.22}, "emitted_light_eV": {"HSE06": 1.24, "DD-r²SCAN": 1.91, "HISS": 1.67, "r²SCAN": 1.11}, "its_width_at_0_K_eV": {"DD-r²SCAN": 1.08, "HISS": 1.09}, "absorbed_light_that_frees_the_carrier_eV": {"HSE06": 6.25, "DD-r²SCAN": 7.38, "HISS": 7.21, "r²SCAN": 5.88}, "doubts_on_the_cross_section": "An attractive centre often captures much faster through its hydrogen-like states.", "direct_multiphonon_cross_section_at_300_K_cm²": {"HSE06": 1e-14, "DD-r²SCAN": 2e-16, "HISS": 1.4e-15, "r²SCAN": 2e-14}, "its_range_among_the_hybrids_in_decades": 1.7, "in_HSE06": {"coupling_eV_per_u½Å": 0.14, "coupling_taken_at": "Si_Al–H_i(0)", "Sommerfeld_factor_at_300_K": 10.0, "coefficient_at_300_K_cm³_per_s": 1.9e-07, "cross_section_cm²": {"150 K": 1.8e-14, "450 K": 8.7e-15}, "its_activation_energy_near_300_K_eV": -0.02}}, "hole_capture": {"reaction": "Si_Al–H_i(0) + h⁺ → Si_Al–H_i(+1)", "centre": "neutral", "energy_released_eV": {"HSE06": 4.08, "DD-r²SCAN": 5.17, "HISS": 4.67, "r²SCAN": 3.33}, "Marcus's_barrier_eV": {"HSE06": 0.25, "DD-r²SCAN": 0.54, "HISS": 0.32, "r²SCAN": 0.09}, "emitted_light_eV": {"HSE06": 1.86, "DD-r²SCAN": 2.77, "HISS": 2.23, "r²SCAN": 1.27}, "its_width_at_0_K_eV": {"HSE06": 0.85, "DD-r²SCAN": 0.91, "HISS": 0.91, "r²SCAN": 0.81}, "absorbed_light_that_frees_the_carrier_eV": {"HSE06": 6.88, "DD-r²SCAN": 8.23, "HISS": 7.78, "r²SCAN": 6.04}, "direct_multiphonon_cross_section_at_300_K_cm²": {"HSE06": 2.8e-19, "DD-r²SCAN": 3.3e-23, "HISS": 1.8e-20, "r²SCAN": 3.4e-17}, "its_range_among_the_hybrids_in_decades": 3.9, "in_HSE06": {"coupling_eV_per_u½Å": 0.033, "coupling_taken_at": "Si_Al–H_i(+1)", "Sommerfeld_factor_at_300_K": 1.0, "coefficient_at_300_K_cm³_per_s": 2.2e-12, "cross_section_cm²": {"150 K": 2.7e-19, "450 K": 5.2e-19}, "its_activation_energy_near_300_K_eV": 0.02}}, "agreement_between_methods": {"the_level_lies": {"in the gap's upper half": "HSE06 and DD-r²SCAN", "in the gap's lower half": "HISS and r²SCAN"}, "the_lower_barrier_on_the_curves_is": {"the electron's": "HSE06, DD-r²SCAN, HISS and r²SCAN"}, "the_electron's_capture_is": {"inverted": "HSE06, DD-r²SCAN, HISS and r²SCAN"}, "the_hole's_capture_is": {"inverted": "HSE06, DD-r²SCAN, HISS and r²SCAN"}, "range_of_λ_among_the_hybrids_as_percent_of_its_mean": 10}, "atoms_in_HSE06": {"orbital_that_takes_the_carrier": "By Löwdin's projections at x = 0.4 and one k-point, which can make like atoms differ, it has 34% on O1 (mostly p), 23% on Si1 (mostly p), 18% on H1 (mostly s), 7% on O3 (mostly p) and 6% on O4 (mostly p), and 0% on the half of the atoms that is furthest from the defect.", "bonds_and_near_distances_that_change_most_Å_from_+1_to_0": ["O1–H1 1.109 → 1.745", "Si1–H1 1.607 → 1.389", "O1–Al2 1.934 → 1.801", "O4–Al3 1.952 → 1.874", "O1–Al1 1.811 → 1.736", "Al1–O8 1.874 → 1.939"], "columns": "atom | place at x = 0, in Å from the defect's middle | move to x = 1, in Å | moments at x = 0 and 1, in μB | Bader charges likewise", "nearest_atoms": ["Si1 | -0.32 0.52 -0.52 | 0.02 -0.03 0.11 | 0.29 0.00 | 2.99 3.16", "H1 | 0.32 -0.52 0.52 | -0.20 0.37 0.23 | 0.14 0.00 | 0.05 -0.67", "O1 | 0.95 -1.44 0.58 | 0.11 -0.16 -0.08 | 0.25 0.00 | -1.46 -1.70", "O2 | -0.90 1.60 -1.68 | 0.01 -0.03 0.04 | 0.00 0.00 | -1.73 -1.72", "O3 | -1.83 0.28 0.37 | -0.12 0.01 -0.02 | 0.08 0.00 | -1.71 -1.72", "O4 | 0.52 1.80 0.40 | 0.03 0.11 -0.01 | 0.07 0.00 | -1.71 -1.72", "O5 | -0.89 -0.90 -1.67 | 0.01 -0.01 0.04 | 0.04 0.00 | -1.71 -1.71", "O6 | 1.22 0.30 -1.64 | 0.00 0.00 0.04 | 0.04 0.00 | -1.70 -1.71", "Al1 | -0.17 -2.60 1.40 | 0.04 0.05 -0.06 | 0.01 0.00 | 2.59 2.59", "Al2 | 2.24 -1.13 -0.82 | -0.03 -0.01 0.02 | 0.01 0.00 | 2.59 2.59", "Al3 | -0.15 3.15 -0.83 | 0.00 -0.01 0.00 | 0.00 0.00 | 2.59 2.59", "O7 | 3.04 -2.42 0.49 | 0.12 -0.04 -0.03 | 0.01 0.00 | -1.71 -1.72", "O8 | -0.88 -3.78 2.67 | 0.00 0.02 -0.02 | 0.00 0.00 | -1.73 -1.73"]}, "curves_in_HSE06": {"columns": "x | Q in u½Å | the cell's energy in eV above its own minimum, of Si_Al–H_i(+1) | of Si_Al–H_i(0). Brackets mark a point that the curve leaves out, as one charge's electrons are changing their state there or before it, and a dash one that wasn't obtained.", "points": ["-0.62 | -1.12 | 2.655 | (6.808)", "-0.50 | -0.91 | 1.460 | 5.447", "-0.37 | -0.67 | 0.653 | 4.371", "-0.25 | -0.45 | 0.252 | 3.633", "0.00 | 0.00 | 0.000 | 2.405", "0.20 | 0.36 | 0.095 | 1.591", "0.40 | 0.72 | 0.340 | 0.912", "0.60 | 1.08 | 0.714 | 0.407", "0.80 | 1.44 | 1.211 | 0.101", "1.00 | 1.80 | 1.821 | 0.000", "1.24 | 2.23 | 2.658 | 0.132", "1.51 | 2.72 | 3.741 | 0.581", "1.80 | 3.25 | 5.006 | 1.373", "2.13 | 3.85 | (6.497) | 2.573"]}, "host_crystal": {"primitive_cell_Å": ["-4.7596 0.0000 0.0000", "2.3798 -4.1219 0.0000", "-2.3798 1.3740 4.3321"], "supercell_matrix": [[-2, -3, -1], [0, 2, -1], [3, 0, -1]], "nearest_image_Å": 12.7, "means_over_directions_in_r²SCAN": {"optical_permittivity": 3.1, "static_permittivity": 10.1, "mean_longitudinal_optical_phonon_meV": 108}, "masses_of_one_band_and_valley_in_HSE06": {"electron": {"density_of_states": 0.38, "harmonic_mean": 0.38}, "hole": {"density_of_states": 2.1, "harmonic_mean": 0.9}}}, "notes_on_the_results": {"notes_with_values_in_HSE06_unless_they_name_another_method": ["This Si_Al–H_i(+1) lies 0.31 eV above the lowest that was found at that charge, and so is metastable. The level between the two charges' lowest states is at 4.39 eV from the valence band's edge.", "Si_Al–H_i(+1) is never the lowest charge (a negative U), by at least 0.65 eV: +2 and 0 are equal at 5.04 eV from the valence band's edge."]}, "run_times": ["HSE06 relaxation and search for lower electronic states in our DFT code, 4 runs (191 atoms): 19 to 24 s each on one H100.", "HSE06 in our DFT code: both charges' relaxations, the points of both curves, and the searches for lower electronic states (191 atoms): 151 s on one H100.", "HSE06 relaxation of the perfect supercell, and band edges in the primitive cell, in our DFT code (190 atoms): 22 s on one H200.", "HSE06 electron–phonon couplings with the band edges in our DFT code (191 atoms): 112 s on one H100.", "DD-r²SCAN in our DFT code: both charges' relaxations, the points of both curves, and the searches for lower electronic states (191 atoms): 193 s on one H100.", "DD-r²SCAN relaxation of the perfect supercell, and band edges in the primitive cell, in our DFT code (190 atoms): 14 s on one H200.", "HISS in our DFT code: both charges' relaxations, the points of both curves, and the searches for lower electronic states (191 atoms): 262 s on one H100.", "HISS relaxation of the perfect supercell, and band edges in the primitive cell, in our DFT code (190 atoms): 28 s on one H200.", "r²SCAN in our DFT code: both charges' relaxations, the points of both curves, and the searches for lower electronic states (191 atoms): 616 s on 32 vCPUs (AMD EPYC 9755).", "r²SCAN relaxation of the perfect supercell, and band edges in the primitive cell, in our DFT code (190 atoms): 12 s on 32 vCPUs (AMD EPYC)."]}